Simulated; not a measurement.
{"formula": "Mg3Ag2Zn9", "space_group": "Immm", "property": "orbital make-up of the electronic states", "method": {"name": "r²SCAN, with Löwdin's projections of the states", "program": "our DFT code", "known_error": "In our tests on 61 crystals, our DFT code and VASP agreed within 0.05 eV on a centre and 1 point on a share nine times in ten, but another choice of orbitals often changes a share by 10 to 60% of itself, and typically moves a centre by 0.1 eV, or by 0.3 for an early metal's d and 0.7 for a metal's p."}, "notes": ["Our DFT code projects the states on free atoms' orbitals, made orthogonal by Löwdin's method, and our own script averages over energy, so counts and shares are approximate.", "A shell's centre is the mean energy of the middle 80% of its filled states, over all its element's atoms, and its marks are the means around their 10% and 90% points. Its count includes its share of the bonds, so a formally empty shell has one too.", "In our tests against measurement (in arXiv:1505.05245 and arXiv:2007.11150), r²SCAN put the d states of Zn and Cd 1.6 to 3.2 eV too high.", "Energies are from the Fermi level, and states are counted down to −12 eV, or −17 for Zn 3d. A shell may have gaps between its marks, so its centre is a mean and needn't be a level. Weight in a distant band can pull a mark far out, and the centre too.", "Densities of states are of both spins, and are converged to about 5%, except beside narrow peaks and in dips. Those at the Fermi level are averaged over about 0.1 eV, so beside a steep edge they take in its tail."], "caution": "Some of these results are doubtful; see the notes after them.", "values": {"filled_shells": {"Ag 4d": {"electrons_per_atom": 9.9, "centre_eV": -5.51, "lower_mark_eV": -6.8, "upper_mark_eV": -4.6}, "Zn 3d": {"electrons_per_atom": 10.0, "centre_eV": -7.79, "lower_mark_eV": -8.3, "upper_mark_eV": -7.2}}, "states_at_the_fermi_level_per_eV_per_atom": 0.29, "mean_states_per_eV_per_atom_in_ranges_from_the_fermi_level": {"−1.5 to 0 eV": 0.29, "−0.3 to 0 eV": 0.27, "0 to 0.3 eV": 0.29, "0 to 1.5 eV": 0.28}, "shares_at_the_fermi_level_percent": {"Ag 4d": 2, "Zn 3d": 1, "the rest": 97}, "states_at_the_fermi_level_per_eV_per_atom_of_its_element": {"Ag 4d": 0.043, "Zn 3d": 0.006}}, "structure": {"cell": {"a": 4.308, "b": 8.635, "c": 12.636}, "sites": [["Mg", "2a", 0, 0, 0], ["Mg", "4i", 0, 0, 0.3005], ["Ag", "4h", 0, 0.1919, 0.5], ["Zn", "2d", 0.5, 0, 0.5], ["Zn", "8l", 0, 0.27, 0.1263], ["Zn", "8l", 0, 0.3554, 0.3198]], "relaxed_in": "r²SCAN", "starting_structure": "a calculated one from the Alexandria database"}, "ground_state": {"method": "r²SCAN", "program": "our DFT code", "energy_above_hull_meV_per_atom": 92, "magnetic_order": "none"}, "notes_on_the_results": {"notes": ["Within 1.5 eV of the Fermi level the density of states, per eV and atom and averaged over about 0.1 eV, is highest (0.32) at −0.40 eV. Within 1.5 eV of the Fermi level it is lowest (0.25) at the upper end of that range.", "The rest of the states lies in shells that aren't named, such as most elements' outer s, or in no orbital, as between the atoms. At the Fermi level it is so large that the named shells are a poor description. Most metals' empty p shells aren't projected on, so their neighbours' counts and shares take in part of that weight."]}, "run_times": {"this_property": ["Our DFT code, r²SCAN single point with density of states (14 atoms, 9×9×9 k-mesh, 17×17×17 k-mesh for the density of states): 2.4 min on 16 vCPUs (Intel Xeon)."]}}